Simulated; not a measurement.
{"title": "NH₃(g) → NH₂* + H*, at two bonded surface atoms (bare Ga and bare N) on GaN(10-10), with one Sc atom in the nearest like top site that isn't bonded to the site", "sort": "dissociative adsorption", "process": "epitaxy on GaN from the vapour, or its doping, pretreatment or contamination", "equation": "NH₃(g) → NH₂* + H*", "surface": "GaN(10-10), with one Sc atom in the nearest like top site that isn't bonded to the site: the unreconstructed m-plane. It is clean. The site is two bonded surface atoms (Ga and N), which are bare. In the equation, * marks a group on the surface.", "molecules": ["ammonia"], "series": [{"series": "dissociative adsorption, as a guest atom changes (reaction: NH₃(g) → NH₂* + H*; crystal: GaN; face: (10-10); cover of the other sites: none; at two bonded surface atoms (bare Ga and bare N))", "what_changes": "a guest atom", "here": "with one Sc atom in the nearest like top site that isn't bonded to the site"}, {"series": "dissociative adsorption, as the reaction changes (crystal: GaN; face: (10-10); cover of the other sites: none; a guest atom: with one Sc atom in the nearest like top site that isn't bonded to the site; at two bonded surface atoms (bare Ga and bare N))", "what_changes": "the reaction", "here": "NH₃(g) → NH₂* + H*"}], "method": {"slab": "The slab has 6 atomic layers, and was built at the bulk's r²SCAN+rVV10 lattice constants. Its lowest two layers are held, as is the underside's ending of H. The top's reconstruction and cover were chosen, and weren't tested against others. For this record DFT relaxed all but the 48 held atoms of the slab's 112 (Ga₄₇ScN₄₈H₁₆), in a periodic cell of 12.71 by 10.35 Å at 90° (1.32 nm²) that is 22.5 Å high.", "dft": "Plane-wave PAW DFT in our DFT code, with a cutoff of 510 eV (around which the plane waves fade out), a 2×2 mesh of k-points shifted from Γ by 0.5 and 0.5 of a step, Gaussian smearing of 0.02 eV and a dipole correction. Each gas is one molecule in a box, at the same cutoff. Structures were converged on r²SCAN+rVV10's own forces, to 0.03 eV/Å unless a doubt says otherwise, by our optimiser, in which a learned potential only chooses the next point. Each energy is then a single point with a search for lower electronic states, magnetic ones included. The values in HSE06-D3(BJ), rev-vdW-DF2, RPBE and ωB97M-V are such single points on r²SCAN+rVV10's structures, and not those methods' own minima or saddles. RPBE has no dispersion term, so can put a state that dispersion binds, as it does a large adsorbed molecule, far too high.", "search": "Paths were searched with the potential PET-MAD (PET-MAD-S 1.6, learned from r²SCAN without spin), with D3(BJ) added. From 2 choices of reacting atoms it relaxed 102 poses with the bonds half made, tried to climb from 11 of them to saddles, and drove the bonds from 10 other starts, and found 15 paths, repeats included. The choices were of these sorts: NH₂ goes to the Ga atom and H to the N atom; NH₂ goes to the N atom and H to the Ga atom. 3 of the lowest paths were then tried in DFT. The record gives one that runs downhill from the gas if there is one, and otherwise the lowest, preferring those without side reactions. Each saddle has a negative curvature in DFT, and was followed down on both sides. A lower path, or another reaction altogether, may exist. Any barrier between the gas and the path's start wasn't searched for in DFT.", "zero_point_terms": "They are harmonic, from the vibrations of 10 atoms at and around the reacting bonds, with all the others held. Each is for r²SCAN+rVV10's own states, and needn't suit a method whose value is between others.", "warnings": "The optimiser's points go through the program's interface for dynamics, which can warn of a trajectory's energy whenever the search jumps to an unrelated structure. A real change of electronic state at a given structure shows against its single point, and is then listed as a doubt."}, "known_errors": ["This sort of step missed our check against measurements. Against 3 measured activation energies of hydrides' and HCl's sticking on Si(001) and Ge(001), with zero-point terms added and the lowest of our mechanisms for each, r²SCAN+rVV10 was off by 0.33 eV on average (98% of their mean size), and too low in each. On the same structures the error was 0.26 eV (77%) in HSE06-D3(BJ), 0.21 eV (62%) in rev-vdW-DF2, 0.19 eV (57%) in RPBE. An apparent activation energy of sticking is only a rough measure of the saddle's energy from the gas.", "In 94 random steps of this kind, a second search with two to four times the tries found a path more than 0.1 eV lower, or one with no barrier, in 6, where barriers averaged 1.0 eV. Six slower ones hadn't ended, and neither search can find a mechanism that wasn't among its routes.", "On our structures, mostly of non-metals, VASP's single points repeated 133 of r²SCAN+rVV10's barriers to 0.008 eV on average (1% of their mean size), and 159 reaction energies to 0.012 eV (1%). A finer k-mesh moved such values by under 0.01 eV on average (under 1%), and by 0.17 eV at most.", "Energies are electronic ones, extrapolated to no smearing, with no zero-point, thermal or entropy terms and no spin–orbit coupling. They hold for this slab and coverage, and the slab's size wasn't varied for this case."], "doubts": ["Some of these results are doubtful; see the notes after them."], "reacting_bonds": {"site_and_mechanism": "NH₂ goes to the Ga atom and H to the N atom", "bonds_to_form": ["N113–Ga2", "H114–N6"], "bonds_to_break": ["N113–H114"]}, "outcome": "One saddle was found on the path.", "values": [{"quantity": "barrier", "definition": "The energy of the saddle less that of the adsorbed complex. The path itself starts 0.18 eV above the latter, and no barrier between those two was calculated.", "eV": {"r²SCAN+rVV10": 0.95, "HSE06-D3(BJ)": 0.92, "rev-vdW-DF2": 0.92, "RPBE": 0.89, "ωB97M-V": 1.01}, "agreement": "The slab's 4 methods with dispersion span 0.09 eV, or 9% of r²SCAN+rVV10's value.", "zero_point_term_to_add_eV": {"r²SCAN+rVV10": -0.15}}, {"quantity": "saddle's energy from the gas", "definition": "The energy of the saddle less that of the reactants apart. It's negative where the saddle lies below the gas's level.", "eV": {"r²SCAN+rVV10": -0.67, "HSE06-D3(BJ)": -0.68, "rev-vdW-DF2": -0.55, "RPBE": -0.11, "ωB97M-V": -0.56}, "agreement": "The slab's 4 methods with dispersion agree on the sign, and span 0.13 eV, or 19% of r²SCAN+rVV10's value. RPBE, without dispersion, has the same sign as r²SCAN+rVV10.", "zero_point_term_to_add_eV": {"r²SCAN+rVV10": -0.03}}, {"quantity": "reverse barrier", "definition": "The energy of the saddle less that of the path's end.", "eV": {"r²SCAN+rVV10": 2.16, "HSE06-D3(BJ)": 2.19, "rev-vdW-DF2": 2.07, "RPBE": 2.04, "ωB97M-V": 2.38}, "agreement": "The slab's 4 methods with dispersion span 0.31 eV, or 14% of r²SCAN+rVV10's value.", "zero_point_term_to_add_eV": {"r²SCAN+rVV10": -0.14}}, {"quantity": "adsorption energy", "definition": "The energy of the adsorbed complex less that of the reactants apart. It's negative where the gas binds, before it reacts. Only places near the reacting sites were searched.", "eV": {"r²SCAN+rVV10": -1.62, "HSE06-D3(BJ)": -1.6, "rev-vdW-DF2": -1.47, "RPBE": -1.0, "ωB97M-V": -1.57}, "agreement": "The slab's 4 methods with dispersion agree on the sign, and span 0.15 eV, or 9% of r²SCAN+rVV10's value. RPBE, without dispersion, has the same sign as r²SCAN+rVV10.", "zero_point_term_to_add_eV": {"r²SCAN+rVV10": 0.11}}, {"quantity": "reaction energy", "definition": "The energy of the path's end less that of the reactants apart. It's negative where the step releases energy. The product is the minimum in which this path ends, and may not be the lowest.", "eV": {"r²SCAN+rVV10": -2.84, "HSE06-D3(BJ)": -2.86, "rev-vdW-DF2": -2.62, "RPBE": -2.15, "ωB97M-V": -2.94}, "agreement": "The slab's 4 methods with dispersion agree on the sign, and span 0.32 eV, or 11% of r²SCAN+rVV10's value. RPBE, without dispersion, has the same sign as r²SCAN+rVV10.", "zero_point_term_to_add_eV": {"r²SCAN+rVV10": 0.11}}], "rate_constants": {"about": "log₁₀ of rates in s⁻¹ over one saddle at one site, by harmonic transition-state theory. Each takes its method's energies, and r²SCAN+rVV10's quantum vibrations of the atoms that the zero-point terms cover, with those under 50 cm⁻¹ raised to that. The spread is that of the methods with dispersion. It isn't the whole error, since tunnelling, other paths, anharmonic motion and the other atoms' entropy are left out. None is given where a barrier is too low for the theory, or from a molecule that the method binds by under 3kT. They haven't been checked against measurements, and aren't rates of growth or etching.", "tables": [{"of": "From the gas over the saddle. It's for a free site and an ideal gas at 1 Torr, and holds while adsorbed molecules mostly desorb again. None is given where they would mostly fill the site.", "rates": [{"celsius": 1100, "log10_per_second": {"r²SCAN+rVV10": null, "HSE06-D3(BJ)": null, "rev-vdW-DF2": 4.7, "RPBE": 3.1, "ωB97M-V": 4.8}}]}, {"of": "From the adsorbed complex over the saddle. The molecule can desorb instead, so this doesn't rank gases by how readily they react.", "rates": [{"celsius": 700, "log10_per_second": {"r²SCAN+rVV10": 9.0, "HSE06-D3(BJ)": 9.1, "rev-vdW-DF2": 9.1, "RPBE": 9.3, "ωB97M-V": 8.7}, "spread_in_decades": 0.4}, {"celsius": 900, "log10_per_second": {"r²SCAN+rVV10": 9.8, "HSE06-D3(BJ)": 9.9, "rev-vdW-DF2": 9.9, "RPBE": 10.0, "ωB97M-V": 9.5}, "spread_in_decades": 0.4}, {"celsius": 1100, "log10_per_second": {"r²SCAN+rVV10": 10.3, "HSE06-D3(BJ)": 10.4, "rev-vdW-DF2": 10.4, "RPBE": 10.5, "ωB97M-V": 10.1}, "spread_in_decades": 0.3}]}, {"of": "Backwards from the path's end over the saddle.", "rates": [{"celsius": 700, "log10_per_second": {"r²SCAN+rVV10": 3.0, "HSE06-D3(BJ)": 2.9, "rev-vdW-DF2": 3.5, "RPBE": 3.7, "ωB97M-V": 1.9}, "spread_in_decades": 1.6}, {"celsius": 900, "log10_per_second": {"r²SCAN+rVV10": 4.9, "HSE06-D3(BJ)": 4.8, "rev-vdW-DF2": 5.3, "RPBE": 5.4, "ωB97M-V": 3.9}, "spread_in_decades": 1.4}, {"celsius": 1100, "log10_per_second": {"r²SCAN+rVV10": 6.2, "HSE06-D3(BJ)": 6.1, "rev-vdW-DF2": 6.5, "RPBE": 6.6, "ωB97M-V": 5.4}, "spread_in_decades": 1.1}]}]}, "states": {"about": "All of these are r²SCAN+rVV10's, unless a key names another method. An atom's number is its place in the cell, and a bonded neighbour is any atom within about 1.3 times the sum of the covalent radii, which at a saddle can be a mere contact. Energies count from the surface before the step, with any arriving gas far away. An imaginary wavenumber is from DFT's curvature along a direction that the optimiser's model gave, so its size is a lower limit. Stiff vibrations are the harmonic ones above 1300 cm⁻¹, of the atoms around the reacting bonds alone. A slab's gap and edges are those of the whole thin slab at its k-points, surface states and underside included, so they aren't the material's own. Those points omit Γ, so they can overstate even the slab's gap, and serve only to compare states. Where a molecule has no bound empty level, its LUMO is a state of its box. The dipole is the whole cell's, and is positive where its positive end is on top.", "in_order": [{"state": "the surface before the step", "is": "a minimum", "bonded_neighbours_Å": {"Ga2": "N6 1.81, N22 1.88, N23 1.89", "N6": "Ga2 1.81, Ga27 1.89, Ga26 1.90"}, "bader_charges_e": {"Ga2": 1.52, "N6": -1.59}, "gap_eV": {"r²SCAN+rVV10": 2.66, "HSE06-D3(BJ)": 3.42}, "band_edges_from_the_vacuum_eV": {"r²SCAN+rVV10": {"highest_filled": -5.5, "lowest_empty": -2.84}, "HSE06-D3(BJ)": {"highest_filled": -5.88, "lowest_empty": -2.45}}, "dipole_e_Å": 0.48}, {"state": "the arriving gas", "is": "a molecule of NH₃", "lengths_Å": {"N113–H114": 1.01}, "stiff_vibrations_per_cm": [1670, 1671, 3473, 3592, 3595], "bonded_neighbours_Å": {"N113": "H114 1.01, H115 1.01, H116 1.01", "H114": "N113 1.01"}, "bader_charges_e": {"N113": -1.05, "H114": 0.35}, "homo_lumo_gap_eV": {"r²SCAN+rVV10": 6.23, "HSE06-D3(BJ)": 6.76}}, {"state": "the adsorbed complex", "is": "a minimum off the path, the lowest that was found with the gas whole, which may lie at another site", "energy_eV": -1.62, "lengths_Å": {"N113–H114": 1.05, "N113–Ga11": 2.05, "H114–N7": 1.85}, "stiff_vibrations_per_cm": [1619, 1664, 2830, 3497, 3571], "bonded_neighbours_Å": {"N7": "Ga3 1.82, Ga28 1.92, Ga27 1.92", "Ga11": "N15 1.84, N31 1.95, N32 1.95, N113 2.05", "N113": "H115 1.01, H116 1.01, H114 1.05, Ga11 2.05", "H114": "N113 1.05"}, "bader_charges_e": {"N7": -1.61, "Ga11": 1.67, "N113": -1.19, "H114": 0.49, "sum over the atoms from the gas": 0.1}, "gap_eV": {"r²SCAN+rVV10": 2.48, "HSE06-D3(BJ)": 3.25}, "dipole_e_Å": 0.96, "other_bonds_since_the_reactants": "Ga11–N113 formed"}, {"state": "the path's start", "is": "a minimum", "energy_eV": -1.44, "lengths_Å": {"N113–Ga2": 2.08, "H114–N6": 3.69, "N113–H114": 1.01}}, {"state": "the saddle", "is": "a saddle", "energy_eV": -0.67, "lengths_Å": {"N113–Ga2": 2.01, "H114–N6": 1.42, "N113–H114": 1.25}, "angles_deg": {"H114–N113–Ga2": 72, "N113–H114–N6": 138}, "imaginary_wavenumber_per_cm": 1319, "stiff_vibrations_per_cm": [1501, 1547, 1729, 3476, 3569], "bonded_neighbours_Å": {"Ga2": "N22 1.90, N23 1.91, N6 1.93, N113 2.01", "N6": "Ga27 1.88, Ga26 1.89, Ga2 1.93", "N113": "H116 1.01, H115 1.01, H114 1.25, Ga2 2.01", "H114": "N113 1.25"}, "bader_charges_e": {"Ga2": 1.66, "N6": -1.64, "N113": -1.25, "H114": 0.5, "sum over the atoms from the gas": -0.01}, "gap_eV": {"r²SCAN+rVV10": 2.69, "HSE06-D3(BJ)": 3.45}, "dipole_e_Å": 0.77}, {"state": "the path's end", "is": "a minimum", "energy_eV": -2.84, "lengths_Å": {"N113–Ga2": 1.95, "H114–N6": 1.02, "N113–H114": 2.97}, "stiff_vibrations_per_cm": [1564, 3441, 3453, 3544], "bonded_neighbours_Å": {"Ga2": "N22 1.92, N23 1.94, N113 1.95, N6 1.95", "N6": "H114 1.02, Ga27 1.94, Ga2 1.95, Ga26 1.96", "N113": "H115 1.01, H116 1.02, Ga2 1.95, Sc1 2.42", "H114": "N6 1.02"}, "bader_charges_e": {"Ga2": 1.68, "N6": -1.48, "N113": -1.34, "H114": 0.35, "sum over the atoms from the gas": -0.25}, "gap_eV": {"r²SCAN+rVV10": 2.68, "HSE06-D3(BJ)": 3.47}, "dipole_e_Å": 0.68, "other_bonds_since_the_reactants": "Sc1–N113 formed"}]}, "structures": {"about": "Positions in Å of the reacting groups and the atoms that hold them, with the vacuum along +z. The slab is periodic in its plane, so two bonded atoms may be printed a cell apart. The minima and saddles are r²SCAN+rVV10's.", "the path's start": "Sc1 1.58 2.48 14.10; Ga2 4.80 2.68 13.82; N6 4.76 4.52 13.93; N22 3.23 1.92 12.99; N23 6.36 1.91 12.98; Ga26 3.17 5.09 13.10; Ga27 6.33 5.12 13.09; N113 4.93 1.60 15.60; H114 4.27 1.78 16.34; H115 5.86 1.70 16.00; H116 4.84 0.61 15.25", "the saddle": "Sc1 1.59 2.46 14.11; Ga2 4.79 2.62 13.78; N6 4.76 4.54 13.89; N22 3.22 1.91 12.98; N23 6.37 1.90 12.98; Ga26 3.15 5.10 13.08; Ga27 6.35 5.14 13.06; N113 4.86 2.91 15.77; H114 4.81 4.03 15.21; H115 5.74 2.71 16.22; H116 4.12 2.67 16.42", "the path's end": "Sc1 1.74 2.48 14.20; Ga2 4.69 2.55 13.90; N6 4.77 4.50 13.86; N22 3.21 1.92 12.86; N23 6.32 1.93 13.05; Ga26 3.10 5.11 13.02; Ga27 6.40 5.14 13.02; N113 3.73 2.13 15.54; H114 4.75 4.82 14.83; H115 3.97 2.64 16.38; H116 3.87 1.14 15.75"}, "notes_on_the_results": {"doubts": ["In the adsorbed complex the molecule is bonded to Ga11, outside the named site. So a value that counts from or to that complex isn't this site's own."]}, "run_times": ["relaxations with the learned potential PET-MAD and D3(BJ) (112 atoms): 32 s on 8 vCPUs (AMD EPYC).", "search for the step's paths with the learned potential PET-MAD and D3(BJ) (116 atoms): 2,461 s on 16 vCPUs (Intel Xeon).", "r²SCAN+rVV10 relaxation in our DFT code, with the learned potential PET-MAD choosing the steps, 4 runs (112 to 116 atoms): 56 to 136 s each on 16 vCPUs (AMD EPYC, Intel Xeon).", "r²SCAN+rVV10 single point in our DFT code, with a search for lower electronic states, 7 runs (112 to 116 atoms): 132 to 333 s each on 16 vCPUs (AMD EPYC, Intel Xeon).", "r²SCAN+rVV10 relaxation of a molecule in our DFT code, with the learned potential PET-MAD choosing the steps (4 atoms): 12 s on 8 vCPUs (AMD EPYC).", "r²SCAN+rVV10 single point of a molecule in our DFT code, with a search for lower electronic states (4 atoms): 13 s on 8 vCPUs (AMD EPYC).", "r²SCAN+rVV10 search for saddles and their ends in our DFT code, with the learned potential PET-MAD choosing the steps (116 atoms): 1,022 s on 16 vCPUs (Intel Xeon).", "rev-vdW-DF2 single point of a molecule in our DFT code, with a search for lower electronic states (4 atoms): 10 s on 8 vCPUs (AMD EPYC).", "RPBE single point of a molecule in our DFT code, with a search for lower electronic states (4 atoms): 6 s on 8 vCPUs (AMD EPYC).", "HSE06-D3(BJ) single point of a molecule in our DFT code, with a search for lower electronic states (4 atoms): 11 s on 8 vCPUs (AMD EPYC).", "ωB97M-V single point of a molecule in our DFT code, with a search for lower electronic states (4 atoms): 32 s on 8 vCPUs (AMD EPYC).", "rev-vdW-DF2 single point in our DFT code, with a search for lower electronic states (112 atoms): 147 s on 16 vCPUs (Intel Xeon).", "RPBE single point in our DFT code, with a search for lower electronic states (112 atoms): 65 s on 16 vCPUs (AMD EPYC).", "HSE06-D3(BJ) single point in our DFT code, with a search for lower electronic states (112 atoms): 23 s on one H100.", "ωB97M-V single point in our DFT code, with a search for lower electronic states (112 atoms): 57 s on one H100.", "rev-vdW-DF2 single points on 3 structures in our DFT code, with a search for lower electronic states (116 atoms): 400 s on 16 vCPUs (Intel Xeon).", "RPBE single points on 3 structures in our DFT code, with a search for lower electronic states (116 atoms): 231 s on 16 vCPUs (AMD EPYC).", "HSE06-D3(BJ) single points on 3 structures in our DFT code, with a search for lower electronic states (116 atoms): 65 s on one H100.", "ωB97M-V single points on 3 structures in our DFT code, with a search for lower electronic states (116 atoms): 220 s on one H100.", "r²SCAN+rVV10 force constants by finite differences in our DFT code, 4 runs (112 to 116 atoms): 719 to 1,298 s each on 16 vCPUs (AMD EPYC, Intel Xeon).", "r²SCAN+rVV10 force constants by finite differences in our DFT code (4 atoms): 40 s on 8 vCPUs (AMD EPYC)."]}